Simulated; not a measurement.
{"formula": "CoNiSi", "space_group": "Pnma", "property": "magnetic moments under pressure", "method": {"name": "r²SCAN, from cells of slightly less and more volume with the shape and atoms relaxed, at 0 K", "program": "dft", "known_error": "In our tests of r²SCAN on three strongly magnetic metals, the net moment's fall with pressure was within 12% of the measured one in two of them, but three times too small in YFe₂, and in 29 crystals whose d ln m/d ln V was 1 or more, another meta-GGA found no magnetic order in half, and typically differed by a factor of two in the rest."}, "notes": ["The remaining notes are on the crystal's structure and ground state.", "r²SCAN puts the magnetic metals Cr, Fe and Co too low in energy beside many of their compounds, so one that has been made can seem unstable, most of all where that element is among its competing phases.", "r²SCAN can give a metal moments that are too large, or that the real one lacks, and can choose the wrong order."], "caution": "The crystal's structure or ground state is in some doubt; see the notes after the results.", "values": {"log_moment_slope_with_log_volume": 1.96, "hydrostatic_bulk_modulus_GPa": 208}, "structure": {"cell": {"a": 4.907, "b": 3.7, "c": 7.031}, "sites": [["Co", "4c", 0.0405, 0.25, 0.2119], ["Ni", "4c", 0.1727, 0.25, 0.561], ["Si", "4c", 0.2077, 0.25, 0.8875]], "relaxed_in": "r²SCAN", "starting_structure": "a calculated one from the Materials Project"}, "ground_state": {"method": "r²SCAN", "program": "dft", "energy_above_hull_meV_per_atom": 6, "magnetic_order": "antiferromagnetic", "kind_of_order_is_decided_in_this_method": false}, "notes_on_the_results": {"notes": ["With 2% less and more volume (steps of 0.02 in ln V), and the shape and atoms relaxed, in the same magnetic order, the pressure changes by +4.38 and −3.94 GPa, which is a bulk modulus of 208 GPa. Each 1% of volume changes a by 0.44%, b by 0.27% and c by 0.28%.", "The integral of the spin density's size, which is 0.49 μB per atom, changes by −3.97% when squeezed and by +3.89% when stretched, so d ln m/d ln V is 1.96.", "The remaining notes are on the crystal's structure and ground state.", "The magnetic order is undecided, since the lowest states are too close to rank with confidence."]}, "run_times": {"this_property": ["r²SCAN relaxation in a fixed cell, 9 runs (24 atoms, 360 k-points, spin-polarised): from 45 s (1 step) to 1.9 min (5 steps) on 16 vCPUs (AMD EPYC), summing to 10 min."]}}